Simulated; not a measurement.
{"series": "Exchange of hydroxide, oxide or water for H₂O₂, to give Cr(VI) with n × peroxide, at a net charge of 0", "what_changes": "the number of ligands, n", "about": "These values are gathered from the members' own records, and the series may have further members that aren't given here. A pair of members is compared in the methods that have both. The methods disagree on it if two put it in opposite orders, each by more than any stated margin, and it's otherwise too close to tell if one is within that margin. Signs are counted likewise. A percentage is null where the mean size is within the margin. Agreement between methods doesn't show that they're right.", "quantities": [{"quantity": "log₁₀ K of exchange, with 12 outer waters", "methods_and_checks": ["Single points in def2-TZVPD and SMD water, with any CCSD(T) in a local approximation (DLPNO) and near its basis limit, on B3LYP-D4's structures and vibrations of the lowest forms that a learned potential proposed, at 25 °C. Any CCSD(T) has ωB97M-V's outer waters. All methods share their arrangements, which scatter by about 6 kJ/mol a solute, so small differences between members may be chance. We found too few measured constants of this sort to check it. As a rough guide, this is the check of our binding constants. Against 553 binding constants that were measured, or follow from measured constants, ωB97M-V's values with 12 outer waters were 2.5 powers of ten off on average (50% of their mean size), with a mean error of +1.8.", "The local approximation can err more for a metal's oxo ions than for other species. On seven such reactions it was within 0.04 eV of canonical CCSD(T) for four, and off by 1.0, 2.2 and 2.3 powers of ten for the rest, the last being for HMnO₄'s pKa with no outer waters, which it puts at −2.0 against the canonical −4.3 (about 50% off)."], "members": [{"member": "n = 1", "note": "[CrO₂(OH)₂] + H₂O₂ ⇌ [CrO₂(O₂)(H₂O)] + H₂O. Its record lists a doubt.", "ωB97M-V": 6.4, "PBE0-D3(BJ)": 7.0, "r²SCAN-D4": 7.1, "CCSD(T)": 10.6}, {"member": "n = 2", "note": "[CrO₂(O₂)(H₂O)] + H₂O₂ ⇌ [CrO(O₂)₂(H₂O)] + H₂O. Its record lists a doubt.", "ωB97M-V": 3.8, "PBE0-D3(BJ)": 2.3, "r²SCAN-D4": 3.3, "CCSD(T)": 3.2}], "agreement": {"margin": 0.5, "all methods": {"on_each_member's_sign": {"agree": 2, "disagree": 0}, "on_each_pair's_order": {"agree": 1, "disagree": 0}}, "PBE0-D3(BJ) against ωB97M-V": {"on_each_member's_sign": {"agree": 2, "disagree": 0}, "on_each_pair's_order": {"agree": 1, "disagree": 0}, "mean_difference": -0.45, "mean_absolute_difference_as_percent_of_the_mean_size": 20.6, "mean_absolute_difference_in_changes_between_members_as_percent_of_their_mean_size": 80.8}, "r²SCAN-D4 against ωB97M-V": {"on_each_member's_sign": {"agree": 2, "disagree": 0}, "on_each_pair's_order": {"agree": 1, "disagree": 0}, "mean_difference": 0.1, "mean_absolute_difference_as_percent_of_the_mean_size": 11.8, "mean_absolute_difference_in_changes_between_members_as_percent_of_their_mean_size": 46.2}, "CCSD(T) against ωB97M-V": {"on_each_member's_sign": {"agree": 2, "disagree": 0}, "on_each_pair's_order": {"agree": 1, "disagree": 0}, "mean_difference": 1.8, "mean_absolute_difference_as_percent_of_the_mean_size": 47.1, "mean_absolute_difference_in_changes_between_members_as_percent_of_their_mean_size": 184.6}}}, {"quantity": "log₁₀ K of exchange, with no outer waters", "methods_and_checks": ["Single points in def2-TZVPD and SMD water, with any CCSD(T) in a local approximation (DLPNO) and near its basis limit, on B3LYP-D4's structures and vibrations of the lowest forms that a learned potential proposed, at 25 °C. Each species' form was chosen by ωB97M-V, allowing for outer waters, and so needn't be its lowest without them, or in another method. We found too few measured constants of this sort to check it. As a rough guide, this is the check of our binding constants. Against 553 binding constants that were measured, or follow from measured constants, ωB97M-V's values with no outer waters were 9.3 powers of ten off on average (185% of their mean size), with a mean error of +9.3.", "The local approximation can err more for a metal's oxo ions than for other species. On seven such reactions it was within 0.04 eV of canonical CCSD(T) for four, and off by 1.0, 2.2 and 2.3 powers of ten for the rest, the last being for HMnO₄'s pKa with no outer waters, which it puts at −2.0 against the canonical −4.3 (about 50% off)."], "members": [{"member": "n = 1", "note": "[CrO₂(OH)₂] + H₂O₂ ⇌ [CrO₂(O₂)(H₂O)] + H₂O. Its record lists a doubt.", "ωB97M-V": 2.4, "PBE0-D3(BJ)": 1.8, "r²SCAN-D4": 3.0, "LC-ωPBE-D3(BJ)": 2.5, "CCSD(T)": 6.7}, {"member": "n = 2", "note": "[CrO₂(O₂)(H₂O)] + H₂O₂ ⇌ [CrO(O₂)₂(H₂O)] + H₂O. Its record lists a doubt.", "ωB97M-V": 5.4, "PBE0-D3(BJ)": 5.7, "r²SCAN-D4": 7.6, "LC-ωPBE-D3(BJ)": 5.8, "CCSD(T)": 4.9}], "agreement": {"margin": 0.5, "all methods": {"on_each_member's_sign": {"agree": 2, "disagree": 0}, "on_each_pair's_order": {"agree": 0, "disagree": 1}}, "PBE0-D3(BJ) against ωB97M-V": {"on_each_member's_sign": {"agree": 2, "disagree": 0}, "on_each_pair's_order": {"agree": 1, "disagree": 0}, "mean_difference": -0.15, "mean_absolute_difference_as_percent_of_the_mean_size": 11.5, "mean_absolute_difference_in_changes_between_members_as_percent_of_their_mean_size": 30.0}, "r²SCAN-D4 against ωB97M-V": {"on_each_member's_sign": {"agree": 2, "disagree": 0}, "on_each_pair's_order": {"agree": 1, "disagree": 0}, "mean_difference": 1.4, "mean_absolute_difference_as_percent_of_the_mean_size": 35.9, "mean_absolute_difference_in_changes_between_members_as_percent_of_their_mean_size": 53.3}, "LC-ωPBE-D3(BJ) against ωB97M-V": {"on_each_member's_sign": {"agree": 2, "disagree": 0}, "on_each_pair's_order": {"agree": 1, "disagree": 0}, "mean_difference": 0.25, "mean_absolute_difference_as_percent_of_the_mean_size": 6.4, "mean_absolute_difference_in_changes_between_members_as_percent_of_their_mean_size": 10.0}, "CCSD(T) against ωB97M-V": {"on_each_member's_sign": {"agree": 2, "disagree": 0}, "on_each_pair's_order": {"agree": 0, "disagree": 1}, "mean_difference": 1.9, "mean_absolute_difference_as_percent_of_the_mean_size": 61.5, "mean_absolute_difference_in_changes_between_members_as_percent_of_their_mean_size": 160.0}}}, {"quantity": "the product's shortest bond from the centre to that ligand, in Å", "methods_and_checks": ["B3LYP-D4 in C-PCM water, with no outer waters. Each species' form was chosen by ωB97M-V, allowing for outer waters, and so needn't be its lowest without them, or in another method."], "members": [{"member": "n = 1", "note": "In [CrO₂(O₂)(H₂O)].", "B3LYP-D4": 1.793}, {"member": "n = 2", "note": "In [CrO(O₂)₂(H₂O)].", "B3LYP-D4": 1.801}]}]}